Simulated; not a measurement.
{"material": "amorphous SiO₂/largely crystalline HfO₂ with an oxide layer of 75% Tb and 25% Mg", "family": "dipole layers between amorphous silica and largely crystalline hafnia", "design": {"dopant": "Tb", "codopant": "Mg", "share": 25}, "added_cations_1e14_per_cm2": {"Mg": 1.81, "Tb": 5.44}, "method": "Learned potentials made this structure. NEP89 quenched the two films, and PET-MAD relaxed them, and then, with every mass set to 25 u, melted the middle of the stack at 5000 K, held it at 3200 K for 4.5 ps, cooled it to 1400 K in 9 ps and then to 100 K, and relaxed it. r²SCAN in our DFT code at 500 eV (PAW, Γ point, dipole correction) then relaxed it for up to 12 steps, towards 0.12 eV/Å. Atoms tagged 0 stayed where the potentials put them, and those tagged 2 moved as one body. The undoped stacks' and crystalline oxides' values were calculated beforehand in our DFT code, with the same PAW files. A threshold shift is the vacuum step of a blank, which is the same stack with a layer of HfO₂, less this stack's. The learned potential is poor for open 4f shells, so it melted Y in place of Tb, and only the DFT relaxation tells the two apart. There Tb is trivalent, with its 4f electrons held in the core, so their levels are left out of the gap.", "check_against_measurements": "This method missed its check: for six elements, differences between mean shifts were 0.32 V off, where 0.25 was allowed and predicting no change gives 0.44. That supports a large change's direction, and not its size. The other quantities are unchecked. No measured shift was compared for Tb.", "limits": "There is no silicon channel, gate metal or fixed charge, and the layer was put at the interface by hand. The potentials have no explicit long-range electrostatics. PET-MAD's energies favour large dipoles more than r²SCAN's do, so it probably exaggerates differences between layers. The slab's free faces can set its gap. The melt's height is fixed by an assumed volume for each oxide, which the added thickness mostly repeats.", "note": "This is one small glass. Its step scatters from glass to glass by 0.6 to 1.2 V, depending on the layer, so only the mean of many is a prediction. A state's shares are as our DFT code divides it among the atoms, and another division would give other shares.", "caution": "Some of these results are doubtful; see the notes after them.", "zero_of_the_shifts": "The blank only adds HfO₂ to HfO₂, which should shift nothing, yet its vacuum step lies 0.26 ± 0.05 V from that of the stack with no layer, for an unknown cause. So the zero of these shifts is unsure by about that much, and those from the blank were mostly more negative than the measured ones.", "threshold_shift_of_all_cells_V": {"mean": -0.389, "standard_error": 0.071, "cells": 128, "mean_from_the_stack_with_no_layer": -0.124}, "r2SCAN": {"vacuum_step_hafnia_less_silica_eV": -0.564, "slab_gap_eV": 3.932, "highest_filled_state_shares": {"O": 0.93, "Si": 0.0, "Hf": 0.05, "Tb": 0.01, "Mg": 0.0}, "lowest_empty_state_shares": {"O": 0.58, "Si": 0.39, "Hf": 0.0, "Tb": 0.01, "Mg": 0.02}, "threshold_shift_V": -0.805, "largest_force_left_eV_per_angstrom": 0.109, "dopants": {"Mg": {"effective_coordination_number": 3.89, "oxygen_bond_angstrom": 1.97, "share_of_its_oxygens_on_Si": 1.0, "share_of_its_oxygens_on_Hf": 0.0}, "Tb": {"effective_coordination_number": 5.07, "oxygen_bond_angstrom": 2.258, "share_of_its_oxygens_on_Si": 0.61, "share_of_its_oxygens_on_Hf": 0.43}}, "Si_O_Si_bridges": 40, "oxygens_on_one_Si": 16, "O_O_bonds": 0}, "structure_from_the_learned_potentials": {"cell_angstrom": [10.5, 10.5, 29.0], "elements": "O O Si O O O O Si Si O O Si O O O Si O O Si Si Si O O Si O O O Si O O Si Si O O O O O Si Si O O O Si Si O O Si O O Si O O O O O O O O O Si O Si Si O O O O Si Si O O Si Hf O O O Hf Hf O O O Hf O Hf O Hf Hf O O Hf Hf O O O O Hf O O O O Hf Hf O Hf Hf O O O O O O O O O Hf Hf Hf Hf O O O O O Hf O O Hf O O O O Hf O O O Hf Hf O O O Hf O O O Tb O Tb Mg O O O Tb Tb O O O O Mg Tb O O Tb O", "tags": "1000101110101100011011011111001100111011010100010001010111100101000010001122121211112122222221222112121221121122111212221221111111121222112212211111111111111111111", "positions_angstrom": [[10.073, 1.061, 11.862], [0.514, 7.755, 8.213], [7.578, 5.099, 6.252], [5.448, 2.96, 7.606], [1.604, 2.783, 11.978], [6.96, 9.418, 6.034], [2.18, 8.202, 11.333], [8.728, 4.256, 11.565], [2.57, 0.598, 9.628], [1.35, 4.02, 5.667], [2.046, 10.154, 13.369], [0.034, 3.964, 6.652], [1.238, 1.503, 9.788], [9.565, 8.804, 12.524], [3.249, 5.728, 5.898], [6.077, 6.374, 8.505], [7.47, 6.648, 5.678], [0.333, 6.474, 10.488], [0.417, 2.171, 11.118], [3.808, 7.034, 6.662], [6.122, 2.951, 10.848], [7.247, 4.11, 10.911], [5.039, 7.69, 5.833], [7.877, 0.12, 14.853], [9.889, 3.497, 10.737], [8.002, 9.866, 10.55], [7.089, 1.757, 10.326], [6.954, 6.496, 11.573], [6.71, 7.757, 7.938], [0.316, 5.029, 7.843], [7.861, 0.589, 9.505], [2.946, 9.407, 12.224], [4.504, 6.445, 8.036], [2.979, 3.756, 7.739], [8.678, 3.99, 13.145], [3.157, 0.158, 11.115], [8.562, 5.969, 11.512], [4.164, 3.02, 8.563], [2.266, 5.566, 13.341], [1.376, 1.415, 16.272], [4.05, 3.232, 5.415], [2.228, 6.24, 9.177], [5.555, 2.891, 6.0], [10.24, 1.429, 16.054], [9.461, 0.794, 8.846], [3.743, 1.508, 8.971], [9.966, 0.881, 7.316], [7.668, 10.455, 13.222], [0.534, 10.145, 7.004], [2.902, 4.169, 6.147], [2.411, 9.718, 8.743], [6.229, 6.431, 10.118], [6.595, 4.036, 5.487], [5.536, 2.712, 12.341], [0.008, 2.388, 7.04], [7.374, 9.238, 15.502], [2.672, 5.656, 11.732], [6.16, 5.799, 12.802], [3.005, 6.738, 14.12], [0.559, 6.25, 8.854], [9.084, 4.483, 6.086], [8.092, 9.352, 12.089], [1.488, 8.949, 7.657], [4.857, 3.539, 9.959], [8.576, 0.774, 6.506], [6.12, 1.372, 5.824], [6.996, 5.216, 7.787], [7.029, 0.372, 6.76], [2.06, 6.698, 10.718], [2.605, 8.134, 6.771], [6.599, 0.377, 8.385], [6.583, 7.89, 6.314], [1.424, 1.654, 18.375], [2.822, 8.838, 19.95], [6.4, 5.313, 23.577], [1.481, 0.065, 21.771], [4.257, 3.498, 19.334], [2.592, 8.812, 22.053], [9.579, 0.251, 15.045], [9.258, 3.563, 21.573], [5.448, 1.781, 19.425], [1.402, 5.094, 18.284], [5.187, 0.259, 17.336], [9.016, 3.681, 19.411], [3.958, 1.815, 23.541], [1.431, 8.868, 18.222], [0.006, 0.061, 23.158], [4.011, 0.065, 21.577], [9.206, 1.814, 23.532], [2.595, 1.814, 22.062], [7.842, 5.312, 22.049], [9.205, 5.317, 23.528], [6.402, 8.808, 23.578], [2.89, 1.792, 19.926], [1.149, 1.813, 23.585], [5.257, 0.059, 23.162], [4.008, 3.562, 21.578], [9.97, 8.461, 18.508], [0.625, 0.072, 19.31], [6.727, 3.56, 21.77], [3.94, 7.032, 19.471], [5.255, 7.059, 23.156], [2.335, 6.976, 18.211], [5.256, 3.56, 23.163], [7.844, 1.811, 22.055], [7.898, 5.291, 19.98], [2.812, 5.186, 19.949], [1.478, 3.562, 21.772], [2.759, 3.411, 17.986], [7.579, 10.416, 17.976], [9.256, 7.061, 21.566], [6.728, 0.061, 21.768], [10.001, 5.633, 18.611], [5.254, 5.153, 15.516], [6.653, 1.71, 17.615], [0.003, 3.562, 23.161], [6.29, 8.939, 17.207], [2.592, 5.314, 22.055], [1.148, 5.315, 23.579], [9.26, 0.066, 21.57], [7.238, 7.039, 17.748], [4.006, 7.06, 21.571], [6.401, 1.809, 23.582], [4.255, 0.047, 19.374], [8.284, 1.807, 19.875], [0.451, 3.322, 19.06], [9.107, 10.446, 19.324], [2.809, 0.07, 17.998], [1.329, 4.866, 16.343], [5.106, 5.448, 18.806], [4.763, 8.478, 16.004], [0.003, 7.062, 23.153], [7.972, 8.844, 20.005], [1.475, 7.063, 21.761], [3.958, 8.81, 23.528], [7.842, 8.811, 22.047], [6.508, 5.099, 17.149], [9.85, 2.774, 15.347], [6.726, 7.062, 21.76], [1.15, 8.809, 23.578], [8.664, 7.088, 19.247], [9.207, 8.813, 23.523], [3.956, 5.315, 23.533], [7.731, 3.556, 17.855], [3.238, 10.271, 15.757], [4.324, 8.971, 12.875], [4.993, 7.333, 14.164], [0.08, 10.367, 13.252], [7.19, 1.451, 15.534], [5.268, 3.303, 17.358], [5.16, 8.642, 18.996], [3.381, 2.139, 12.837], [9.965, 4.766, 15.057], [2.864, 4.138, 13.821], [0.626, 5.8, 13.4], [3.827, 1.803, 14.906], [7.848, 5.058, 15.599], [10.087, 6.995, 12.241], [6.656, 3.986, 14.033], [7.096, 8.038, 12.112], [1.548, 9.068, 16.344], [3.433, 3.716, 15.882], [9.777, 1.307, 17.613]]}, "structure_after_r2SCAN": {"cell_angstrom": [10.5, 10.5, 29.0], "elements": "O O Si O O O O Si Si O O Si O O O Si O O Si Si Si O O Si O O O Si O O Si Si O O O O O Si Si O O O Si Si O O Si O O Si O O O O O O O O O Si O Si Si O O O O Si Si O O Si Hf O O O Hf Hf O O O Hf O Hf O Hf Hf O O Hf Hf O O O O Hf O O O O Hf Hf O Hf Hf O O O O O O O O O Hf Hf Hf Hf O O O O O Hf O O Hf O O O O Hf O O O Hf Hf O O O Hf O O O Tb O Tb Mg O O O Tb Tb O O O O Mg Tb O O Tb O", "tags": "1000101110101100011011011111001100111011010100010001010111100101000010001122121211112122222221222112121221121122111212221221111111121222112212211111111111111111111", "positions_angstrom": [[9.866, 0.96, 11.651], [0.514, 7.755, 8.213], [7.578, 5.099, 6.252], [5.448, 2.96, 7.606], [1.403, 2.576, 12.123], [6.96, 9.418, 6.034], [2.374, 8.052, 11.244], [8.764, 4.209, 11.453], [2.572, 0.587, 9.619], [1.35, 4.02, 5.667], [1.744, 9.853, 13.218], [0.034, 3.964, 6.652], [1.256, 1.505, 9.78], [9.426, 8.673, 12.393], [3.249, 5.728, 5.898], [6.077, 6.374, 8.505], [7.47, 6.648, 5.678], [0.382, 6.426, 10.492], [0.323, 2.082, 11.074], [3.808, 7.034, 6.662], [6.142, 2.908, 10.811], [7.254, 4.092, 10.841], [5.039, 7.69, 5.833], [7.627, -0.213, 14.733], [9.905, 3.451, 10.602], [7.892, 9.737, 10.436], [7.139, 1.737, 10.313], [6.956, 6.316, 11.536], [6.71, 7.757, 7.938], [0.316, 5.029, 7.843], [7.872, 0.55, 9.497], [2.862, 9.323, 12.184], [4.504, 6.445, 8.036], [2.979, 3.756, 7.739], [8.765, 3.894, 13.012], [3.111, 0.101, 11.109], [8.593, 5.919, 11.432], [4.164, 3.02, 8.563], [2.386, 5.448, 13.258], [1.158, 0.899, 16.025], [4.05, 3.232, 5.415], [2.231, 6.195, 9.105], [5.555, 2.891, 6.0], [10.03, 1.074, 15.877], [9.461, 0.794, 8.846], [3.743, 1.508, 8.971], [9.966, 0.881, 7.316], [7.482, 10.298, 13.078], [0.534, 10.145, 7.004], [2.902, 4.169, 6.147], [2.411, 9.718, 8.743], [6.184, 6.346, 10.106], [6.595, 4.036, 5.487], [5.565, 2.605, 12.281], [0.008, 2.388, 7.04], [7.031, 8.841, 15.177], [2.693, 5.434, 11.61], [6.239, 5.623, 12.802], [3.221, 6.645, 13.874], [0.559, 6.25, 8.854], [9.084, 4.483, 6.086], [7.955, 9.204, 11.966], [1.488, 8.949, 7.657], [4.861, 3.519, 9.958], [8.576, 0.774, 6.506], [6.12, 1.372, 5.824], [6.996, 5.216, 7.787], [7.029, 0.372, 6.76], [2.125, 6.561, 10.666], [2.605, 8.134, 6.771], [6.599, 0.377, 8.385], [6.583, 7.89, 6.314], [1.315, 1.148, 18.109], [2.668, 8.325, 19.715], [6.248, 4.758, 23.345], [1.329, -0.49, 21.539], [4.145, 2.971, 19.17], [2.44, 8.257, 21.821], [9.322, -0.122, 14.93], [9.106, 3.008, 21.341], [5.315, 1.273, 19.383], [1.313, 4.565, 18.113], [5.168, -0.218, 17.364], [8.962, 3.134, 19.176], [3.805, 1.26, 23.31], [1.326, 8.351, 17.948], [-0.147, -0.493, 22.926], [3.859, -0.489, 21.345], [9.054, 1.26, 23.301], [2.443, 1.26, 21.83], [7.69, 4.757, 21.818], [9.052, 4.763, 23.297], [6.249, 8.253, 23.346], [2.742, 1.226, 19.697], [0.996, 1.258, 23.353], [5.104, -0.496, 22.93], [3.856, 3.007, 21.346], [9.884, 7.915, 18.335], [0.5, -0.44, 19.021], [6.575, 3.005, 21.538], [3.813, 6.523, 19.254], [5.103, 6.505, 22.924], [2.215, 6.457, 17.994], [5.104, 3.006, 22.931], [7.691, 1.257, 21.823], [7.788, 4.735, 19.731], [2.685, 4.66, 19.739], [1.326, 3.008, 21.54], [2.663, 2.87, 17.801], [7.614, 9.872, 17.652], [9.103, 6.507, 21.334], [6.576, -0.494, 21.536], [9.893, 5.076, 18.368], [5.318, 4.618, 15.465], [6.623, 1.225, 17.67], [-0.149, 3.008, 22.929], [6.159, 8.477, 17.107], [2.44, 4.76, 21.824], [0.995, 4.76, 23.347], [9.107, -0.488, 21.339], [7.128, 6.593, 17.608], [3.854, 6.505, 21.34], [6.248, 1.254, 23.35], [4.084, -0.461, 19.167], [8.06, 1.253, 19.586], [0.403, 2.811, 18.921], [9.012, 9.879, 19.105], [2.688, -0.447, 17.698], [1.353, 4.381, 16.172], [4.988, 4.962, 18.643], [4.608, 8.083, 15.938], [-0.149, 6.507, 22.921], [7.837, 8.31, 19.772], [1.322, 6.508, 21.529], [3.806, 8.256, 23.296], [7.69, 8.256, 21.816], [6.497, 4.627, 17.087], [9.702, 2.416, 15.12], [6.574, 6.507, 21.528], [0.997, 8.254, 23.346], [8.578, 6.553, 19.062], [9.055, 8.258, 23.291], [3.804, 4.76, 23.301], [7.697, 3.053, 17.633], [2.979, 9.778, 15.382], [4.191, 9.146, 13.063], [5.208, 7.402, 13.975], [-0.149, 10.298, 13.095], [6.99, 1.081, 15.476], [5.224, 2.788, 17.326], [5.034, 8.119, 18.847], [3.367, 2.047, 12.716], [10.015, 4.462, 14.923], [2.953, 4.01, 13.736], [0.747, 5.705, 13.365], [3.626, 1.445, 14.719], [7.92, 4.761, 15.568], [10.132, 6.904, 12.271], [6.746, 3.714, 13.999], [6.944, 7.898, 12.04], [1.348, 8.521, 16.067], [3.466, 3.324, 15.781], [9.634, 1.013, 17.461]]}, "notes_on_the_results": {"known_limit": "Where our DFT code holds a lanthanide's 4f shell in the core, it uses pslibrary's PAW files with an added f projector. That projector was set by agreement with VASP, so a repeat in VASP isn't wholly independent. "}, "run_times": ["melt and quench of 2 cells with the learned potential PET-MAD, 64 runs (163 atoms): 2,876 to 5,284 s each on 4 vCPUs (AMD EPYC, Intel Xeon).", "r²SCAN relaxation in our DFT code, 128 runs (163 atoms): 132 to 1,214 s each on 16 vCPUs (AMD EPYC, Intel Xeon).", "HSE06 single point in our DFT code, 4 runs (163 atoms): 536 to 1,090 s each on 16 vCPUs (AMD EPYC, Intel Xeon)."]}